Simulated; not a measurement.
{"formula": "As2Te3", "space_group": "C2/m", "property": "point defect", "of": {"defect": "N on Te's site", "site": ["Te", "4i", 0.1284, 0, 0.9681]}, "method": {"name": "HSE06 supercell at one k-point, with the atoms held where r²SCAN+rVV10 left them after a search in PBEsol, and corrected for its size", "program": "VASP 6.6.1, with our DFT code for the band gap and the permittivities, and pydefect 0.10.1 for the correction", "known_error": "Only two deep acceptors' levels were checked, which were 0.06 and 0.13 eV deeper than measured."}, "notes": ["Only the nearest neighbours are listed, so longer bonds may be left out.", "A shallow level's depth isn't the hybrid's own, since the model takes its mass and permittivity from the study in r²SCAN.", "The remaining notes are on the crystal's structure and ground state.", "Without spin–orbit coupling, a narrow gap in r²SCAN+rVV10 of a compound of Sb, Te, Hg or Tl can be too wide as well as too narrow.", "With spin–orbit coupling a gap in r²SCAN+rVV10 is usually too narrow, so it needn't be nearer the real one than the gap without."], "caution": "Some of these results are doubtful; see the notes after them.", "values": {"host_band_gap_eV": 0.76, "stable_charges": [0, -1], "transition_levels": [{"charges": "0/-1", "above_valence_band_eV": 0.0, "below_conduction_band_eV": 0.76, "kind": "shallow acceptor"}]}, "structure": {"cell": {"a": 14.626, "b": 4.022, "c": 9.992, "beta": 94.76}, "sites": [["As", "4i", 0.1181, 0, 0.4388], ["As", "4i", 0.2951, 0, 0.8587], ["Te", "4i", 0.1284, 0, 0.9681], ["Te", "4i", 0.2787, 0, 0.336], ["Te", "4i", 0.4649, 0, 0.7119]], "relaxed_in": "r²SCAN+rVV10", "starting_structure": "a measured one from the Crystallography Open Database"}, "ground_state": {"method": "r²SCAN+rVV10", "program": "our DFT code", "energy_above_hull_meV_per_atom": 0, "magnetic_order": "none"}, "notes_on_the_results": {"notes": ["Charges from +1 to −1 were calculated, in a supercell of 50 atoms whose images lie 10.0 Å apart. There, at one k-point, VASP relaxed ten defect structures with PBEsol, and then, with r²SCAN+rVV10, the best at each charge that the defect held. A relaxation stops, often at its first step in the second functional, once it is predicted to gain under 4 meV more in the first or 8 meV in the second, and that gain is counted. One that runs out of steps may have up to 50 meV left. The size correction (after Kumagai and Oba) uses a static permittivity of 21 to 138 by axis. That permittivity may not be converged. Of three sites it is on the one that is lowest at a charge of −1, by 0.00 and 0.01 eV in PBEsol. Its other charges were started only there, and on another site its levels may differ.", "VASP then ran HSE06 on two of the defect's structures and on the perfect cell, with the atoms held. Those are the states that were stable in r²SCAN or might become so, and the hybrid hasn't tested any other charge. The valence-band top is the perfect cell's highest level, moved by r²SCAN's step from its k-point to the true top, and the gap of 0.8 eV is HSE06's by our DFT code. These values leave out spin–orbit coupling, which narrows the ground state's gap by 0.14 eV.", "As the Fermi level rises through the gap, the defect's charge goes from 0 to −1. (0/−1) is shallow: no deeper state of its hole was found, and a hydrogen-like model with a calculated band mass of 0.21 free-electron masses binds it by under 0.01 eV. No positive state was found to be stable in the gap.", "Counting from the valence-band top, the study from r²SCAN+rVV10's energies, in the same gap, has (0/−1) shallow, under 0.01 eV from its own band's edge by a hydrogen-like model.", "At a charge of −1, it has 3 As at 1.89 to 1.98 Å, where Te had 3 As at 2.75 to 2.82 Å, and lies 1.0 Å off the site.", "In HSE06 some of the charge is in a band at a charge of 0, so that state is left out.", "These further numbers aren't settled. A state at a charge of 0 isn't counted, since some of the charge is in a band. If it is counted, then by HSE06's own states, at 0 and −1, (0/−1) lies 0.17 eV inside the valence band. The energy of so spread a hole depends on the cell. At its one k-point, the perfect crystal's highest filled level lies 0.13 eV below the valence-band top, and the hole gains up to 0.09 eV by exchange with itself."]}, "run_times": {"this_property": ["Our DFT code, r²SCAN single point, 2 runs (10 atoms): 6 s (40 k-points) and 17 s (120 k-points) on 4 vCPUs (AMD EPYC).", "Our DFT code, r²SCAN single point with band energies, 3 runs (10 atoms, 96 k-points): from 7 s (bands at 86 k-points) to 10 s (bands at 140 k-points) on 16 vCPUs (AMD EPYC), summing to 25 s.", "Our DFT code, r²SCAN single point with band energies, 4 runs (10 atoms): from 11 s (96 k-points, bands at 10 k-points) to 16 s (81 k-points, bands at 4 k-points) on 4 vCPUs (AMD EPYC), summing to 52 s.", "Our DFT code, HSE06 single point with band energies (10 atoms, 60 k-points, bands at 10 k-points): 4.0 min on 16 vCPUs (AMD EPYC).", "Our DFT code, r²SCAN DFPT Γ-point phonons, permittivity and Born charges with their ground state (10 atoms, 120 k-points, 864-point k-mesh for the field's response in a reduced basis): 23 min on 16 vCPUs (AMD EPYC).", "Our DFT code, r²SCAN DFPT permittivity and Born charges with their ground state (10 atoms, 576 k-points, 3,744-point k-mesh for the field's response in a reduced basis): 48 min on 32 vCPUs (Intel Xeon).", "pydefect, finite-size charge corrections, 10 runs: 2 to 3 s each on 4 vCPUs, summing to 22 s.", "Its runs, timed or not, include those on the perfect crystal, and the semilocal search for the defect's structures."]}}